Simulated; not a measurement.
{"formula": "NiZr2Se6", "space_group": "C2/m", "property": "band gap", "method": {"name": "HSE06, without phonons or spin–orbit coupling", "program": "dft", "known_error": "In our tests HSE06 closed several narrow gaps, of up to 0.3 eV, and an optical one of 0.75 eV. A zero can also be false where the real crystal has a lower symmetry."}, "notes": ["The calculation keeps the crystal's symmetry, so it could miss a gap that needs orbitals or charges to order, or atoms to pair."], "structure": {"cell": {"a": 13.263, "b": 3.625, "c": 10.289, "beta": 122.1}, "sites": [["Ni", "2a", 0, 0, 0], ["Zr", "4i", 0.3224, 0, 0.7071], ["Se", "4i", -0.0007, 0, 0.2245], ["Se", "4i", 0.2021, 0, 0.1119], ["Se", "4i", 0.3503, 0, 0.457]], "relaxed_in": "r²SCAN+rVV10", "starting_structure": "a calculated one from the Alexandria database"}, "values": {"band_gap_eV": 0.0}, "ground_state": {"method": "r²SCAN+rVV10", "program": "dft", "energy_above_hull_meV_per_atom": 144, "band_gap_eV": 0.0, "magnetic_order": "none"}, "run_times": {"this_property": ["HSE06 single point with band energies (9 atoms, 108 k-points, bands at 14 k-points): 64 s on 16 vCPUs (Intel Xeon).", "HSE06 single point (9 atoms, 108 k-points): 64 s on 16 vCPUs (Intel Xeon).", "Together these used 34 vCPU-minutes."]}}